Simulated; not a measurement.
{"property": "formation energy and charge levels of a defect in a 2D semiconductor or insulator", "host": "monolayer MoSe₂ (2H)", "formula": "MoSe2", "defect": "an adatom of Mg", "symbol": "Mg_ad", "series": ["Adatoms on monolayer MoSe₂, with what is put in changing", "Monolayers with Mg as an adatom, with the host changing"], "method": "Plane-wave PAW DFT in our DFT code, on a free-standing monolayer that repeats only in its plane, with no symmetry and no vibrations. r²SCAN+rVV10 made 93 rough relaxations in a cell of 48 sites at one k-point, from different sites, remade bonds, random moves and net spins, and from the lowest neutral shapes among 120 relaxations in the learned potential PET-MAD and in another. r²SCAN+rVV10 relaxed the lowest few at each charge in the main cell of 108 sites at Γ, and HSE06, which has no dispersion here, relaxed the lowest few of those, and each charge's shape at the next. r²SCAN+rVV10 also tried HSE06's lowest. rev-vdW-DF2 relaxed only r²SCAN+rVV10's lowest, or failing that HSE06's. Each of these three functionals has its own lattice, which is held. Forces were brought under 0.025 eV/Å. The charges from −2 to +2 were tried. The screened hybrid is a single point on HSE06's structure. It is r²SCAN with a share of exact exchange that follows the sheet's calculated screening, from 6% at short range to 100% at long range. Spin–orbit coupling is only in the values that name it, which are single points with any moment along the normal. Each listed charge's lowest state in the main cell was tested by our DFT code's search for lower electronic states. A charged cell is corrected to a lone defect by our own form of the dielectric-slab correction (after Komsa and others, Phys. Rev. X 4, 031044), with r²SCAN+rVV10's static polarisabilities and the far atoms' potentials.", "lab_check_and_known_error": "This kind missed its lab check for levels, sites and ionisation energies, and passed it for the type of doping. The levels were measured by tunnelling in Mo and W dichalcogenides on substrates, while these sheets are free, and are themselves uncertain by 0.1 to 0.35 eV. With spin–orbit shifts added, HSE06's one-electron levels missed 21 measured depths by 0.30 eV on average (14% of the gap, against a mark of 10%), mostly by being shallower, and ordered 87% of clearly different pairs rightly. Its charge transition levels missed 12 by 0.29 eV (15%), the screened hybrid's by 0.27 (14%), and both ordered only 55% rightly. HSE06 had the measured type of doping in 24 of 26 cases, and the site, shape or spin in 10 of 14, some of them measured on thicker crystals, and two hosts' ionisation energies missed by 3% on average. Before doubtful measurements were set aside those were 25 of 29, 10 of 15 and, for three hosts, 6%. No formation energy was checked against a measurement. In r²SCAN+rVV10, and mostly in Mo and W dichalcogenides, a cell about twice as large moved formation energies and levels by 0.02 eV on average (under 1% of the mean energy or gap), though a shallow carrier's can move by 0.2. In that functional VASP repeated 49 formation energies to 0.02 eV on average (0.7% of their mean size), and 99 levels to under 0.01 eV (0.3% of the gap). In 59 cases from across this kind, a search with three times the starts found an HSE06 state that was over 0.1 eV lower (4% of a typical gap) at 10 of 195 charges, by up to 0.85 eV, though at none in a Mo or W dichalcogenide.", "definitions": "A defect counts as named while its guests stay near their sites and no other atom leaves its own by most of a bond. Other defects of the same atoms, such as swaps, weren't searched in full. Charge transition levels are thermodynamic, between the lowest shapes and spins found at each charge, and include the weakly screened energy of charging a sheet in vacuum. Of the band gaps, only the screened hybrid's and G₀W₀'s have that energy too, so a level just beyond another method's edge (a negative depth) can be inside a free sheet's gap. The screened hybrid's depths can be a few tenths of an eV too large, as its gap is mostly wider than G₀W₀'s and lacks spin–orbit coupling. A substrate or a dielectric would narrow the gap, and make donors and acceptors shallower. A carrier spreads over the cell if its mean weight on the outer half of the atoms is over 60% of that on all. A charge that is only such a carrier isn't counted, and a method that doesn't hold a charge has no value for its levels. A defect that is positive at mid-gap acts as a donor, and one that is negative as an acceptor, while a neutral one may still be a deep trap. There two charges are given where a level lies within 0.1 eV, and a neutral defect's spread carrier counts as given up. The screening length is 2π times the in-plane polarisability. One-electron levels are Kohn–Sham eigenvalues above that method's valence band, aligned by the far atoms with no charge correction. They're among the ten bands on either side of the last filled one, less those that spread over the cell. Without spin or spin–orbit coupling each holds two electrons. HSE06's solid reservoirs have r²SCAN+rVV10's cells, which are scaled to its own minimum unless they hold layers, chains or molecules. In a limit that is rich in one of the host's elements, the monolayer sets the other's, and no further compound is considered. A method in which the monolayer is unstable against its elements has no such limits. Heights count from the bent sheet, and nearest atoms are in Å from the defect's middle, with z along the normal. Moments are Hirshfeld's. A small v is a vacancy.", "notes": ["Mg_ad(0) is counted, in r²SCAN+rVV10 and the runs that start from it, with another shape. There: One Mg lies 2.14 Å beyond the sheet's outer plane of atoms, in line with a site of Mo along the normal, with 3 Se at 2.86 Å.", "At the charge -1, r²SCAN+rVV10 didn't hold a further electron at the defect.", "At the charge -2, r²SCAN+rVV10 didn't hold a further electron at the defect."], "host_values": {"lattice_constants_Å": {"HSE06": [3.281], "r²SCAN+rVV10": [3.304], "rev-vdW-DF2": [3.304]}, "bonds_in_HSE06_Å": {"Mo–Se": [2.51]}, "band_gap_eV": {"HSE06": 1.98, "screened hybrid": 2.44, "r²SCAN+rVV10": 1.57, "rev-vdW-DF2": 1.49, "r²SCAN+rVV10 with spin–orbit coupling": 1.46, "G₀W₀ from r²SCAN, on HSE06's structure": 2.18}, "valence_band_from_the_vacuum_eV": {"HSE06": -5.72, "screened hybrid": -5.99, "r²SCAN+rVV10": -5.58, "rev-vdW-DF2": -5.53, "r²SCAN+rVV10 with spin–orbit coupling": -5.48}, "static_screening_length_in_r²SCAN+rVV10_Å": 49.5, "carriers_trapped_by_the_perfect_sheet": {"about": "In the same cells and methods, the sheet with no defect was searched for a pair of holes or of electrons that traps itself, from joined atoms and broken bonds, and in HSE06 for a single carrier, from a few distortions. A positive depth means that they are lower trapped than in the band, and a negative one that the state is metastable. No barrier to trapping was calculated, and none of this was checked against a measurement.", "states": [{"carriers": "an electron", "structure_in_HSE06": "No bond is made or broken. The largest moment is 0.53 μB, on Mo.", "transition": "(0/-1)", "below_the_conduction_band_eV": {"HSE06": -0.29, "screened hybrid": -0.07}}]}, "formation_energy_eV_per_formula_unit": {"HSE06": -2.31, "r²SCAN+rVV10": -2.05, "rev-vdW-DF2": -1.85}}, "formation_energy_when_neutral_eV": {"caution": "Some of these results are doubtful; see the notes after them.", "from hcp Mg": {"HSE06": 1.38, "r²SCAN+rVV10": 1.38, "rev-vdW-DF2": 1.01}, "notes_on_the_results": {"caution": ["At the charge 0, r²SCAN+rVV10 has another shape or spin than HSE06, and rev-vdW-DF2 starts from that."]}}, "energy_released_as_the_free_neutral_atom_joins_the_sheet_eV": {"HSE06": 0.14, "r²SCAN+rVV10": 0.43, "rev-vdW-DF2": 0.37}, "charge_with_the_Fermi_level_at_mid_gap": {"HSE06": "+1 or 0", "screened hybrid": "+1", "r²SCAN+rVV10": "+1", "rev-vdW-DF2": "0"}, "charges_stable_within_the_gap": {"HSE06": [1, 0], "screened hybrid": [1, 0]}, "charge_transition_levels": [{"transition": "(+2/+1)", "from_the_vacuum_eV": {"HSE06": -6.14, "screened hybrid": -6.17, "r²SCAN+rVV10": -6.19, "rev-vdW-DF2": -6.29, "r²SCAN+rVV10 with spin–orbit coupling": -6.18}, "above_the_valence_band_eV": {"HSE06": -0.42, "screened hybrid": -0.19, "r²SCAN+rVV10": -0.61, "rev-vdW-DF2": -0.75, "r²SCAN+rVV10 with spin–orbit coupling": -0.7}, "below_the_conduction_band_eV": {"HSE06": 2.4, "screened hybrid": 2.62, "r²SCAN+rVV10": 2.18, "rev-vdW-DF2": 2.25, "r²SCAN+rVV10 with spin–orbit coupling": 2.16}}, {"transition": "(+1/0)", "caution": "Some of these results are doubtful; see the notes after them.", "from_the_vacuum_eV": {"HSE06": -4.75, "screened hybrid": -4.63, "r²SCAN+rVV10": -4.68, "rev-vdW-DF2": -5.04, "r²SCAN+rVV10 with spin–orbit coupling": -4.68}, "above_the_valence_band_eV": {"HSE06": 0.97, "screened hybrid": 1.36, "r²SCAN+rVV10": 0.9, "rev-vdW-DF2": 0.49, "r²SCAN+rVV10 with spin–orbit coupling": 0.8}, "below_the_conduction_band_eV": {"HSE06": 1.01, "screened hybrid": 1.08, "r²SCAN+rVV10": 0.67, "rev-vdW-DF2": 1.0, "r²SCAN+rVV10 with spin–orbit coupling": 0.66}, "notes_on_the_results": {"caution": ["At the charge 0, r²SCAN+rVV10 has another shape or spin than HSE06, and rev-vdW-DF2 starts from that."]}}], "agreement_of_the_methods": "HSE06, r²SCAN+rVV10 and rev-vdW-DF2 agree on the sign of the formation energy from the elements, and span 0.37 eV, or 27% of the largest. HSE06, screened hybrid, r²SCAN+rVV10 and rev-vdW-DF2 disagree on its charge at mid-gap, though a level lies close to there. From the vacuum, the 4 functionals' (+2/+1) levels span 0.15 eV, or 8% of HSE06's gap. From the vacuum, the 4 functionals' (+1/0) levels span 0.41 eV, or 21% of HSE06's gap.", "states": [{"charge": 2, "method": "HSE06", "net_spin_μB": 0, "structure": "One Mg lies 1.56 Å beyond the sheet's outer plane of atoms, in line with a site of Mo along the normal, with 3 Se at 2.51 Å and 1 Mo at 3.17 Å.", "Bader_charges_e": ["Mg +1.62"], "one_electron_levels_in_the_gap_eV": {"HSE06": ["0.97: empty, 49% on Mg, 26% on Mo, 25% on Se", "1.86: empty, 82% on Mo, 16% on Se"], "r²SCAN+rVV10 with spin–orbit coupling": ["0.67 (×2): empty"]}, "charge_correction_eV": 3.32, "nearest_atoms": ["Mg 0.00 0.00 3.26", "Se 0.00 1.97 1.71", "Se 1.71 -0.99 1.71", "Se -1.71 -0.99 1.71", "Mo 0.00 0.00 0.09"], "next_states_found": [{"higher_by_eV": {"HSE06": 0.15}, "net_spin_μB": 0, "structure": "One Mg lies 1.61 Å beyond the sheet's outer plane of atoms, in a hollow, with 3 Se at 2.52 Å."}]}, {"charge": 1, "method": "HSE06", "net_spin_μB": 1, "structure": "One Mg lies 1.93 Å beyond the sheet's outer plane of atoms, in line with a site of Mo along the normal, with 3 Se at 2.73 Å.", "largest_moments_μB": ["Mg 0.66"], "Bader_charges_e": ["Mg +1.07"], "one_electron_levels_in_the_gap_eV": {"HSE06": ["0.44: up, filled, 59% on Mg, 22% on Se, 19% on Mo", "1.55: down, empty, 37% on Mo, 34% on Mg, 28% on Se"], "r²SCAN+rVV10 with spin–orbit coupling": ["0.34: filled", "1.22: empty"]}, "charge_correction_eV": 0.83, "nearest_atoms": ["Mg 0.00 0.00 3.61", "Se 0.00 1.94 1.69", "Se 1.68 -0.97 1.69", "Se -1.68 -0.97 1.69", "Mo 0.00 0.00 0.06"], "next_states_found": [{"higher_by_eV": {"HSE06": 0.11}, "net_spin_μB": 1, "structure": "One Mg lies 2.00 Å beyond the sheet's outer plane of atoms, in a hollow, with 3 Se at 2.77 Å."}]}, {"charge": 0, "method": "HSE06", "net_spin_μB": 0, "structure": "One Mg lies 2.53 Å beyond the sheet's outer plane of atoms, in line with a site of Mo along the normal, with 3 Se at 3.16 Å.", "Bader_charges_e": ["Mg +0.43"], "one_electron_levels_in_the_gap_eV": {"HSE06": ["0.97: filled, 64% on Mg, 19% on Se, 17% on Mo"], "r²SCAN+rVV10 with spin–orbit coupling": ["0.94 (×2): filled"]}, "nearest_atoms": ["Mg 0.00 0.00 4.20", "Se -1.65 -0.96 1.69", "Se 0.00 1.91 1.69", "Se 1.66 -0.96 1.69", "Mo 0.00 0.00 0.05"], "next_states_found": [{"higher_by_eV": {"HSE06": 0.03}, "net_spin_μB": 0, "structure": "One Mg lies 2.66 Å beyond the sheet's outer plane of atoms, in a hollow, with 3 Se at 3.27 Å."}, {"higher_by_eV": {"HSE06": 0.51}, "net_spin_μB": 2, "structure": "One Mg lies 1.86 Å beyond the sheet's outer plane of atoms, in line with a site of Mo along the normal, with 3 Se at 2.70 Å and 1 Mo at 3.49 Å."}]}], "lowest_neutral_shapes_of_the_search": [{"method": "r²SCAN+rVV10, roughly, in the small cell", "above_the_lowest_eV": 0.0, "net_spin_μB": 0, "structure": "One Mg lies 2.17 Å beyond the sheet's outer plane of atoms, in line with a site of Mo along the normal, with 3 Se at 2.89 Å."}, {"method": "r²SCAN+rVV10, roughly, in the small cell", "above_the_lowest_eV": 0.04, "net_spin_μB": 0, "structure": "One Mg lies 2.18 Å beyond the sheet's outer plane of atoms, in a hollow, with 3 Se at 2.89 Å."}, {"method": "r²SCAN+rVV10, roughly, in the small cell", "above_the_lowest_eV": 0.33, "net_spin_μB": 2, "structure": "One Mg lies 1.81 Å beyond the sheet's outer plane of atoms, in line with a site of Mo along the normal, with 3 Se at 2.67 Å and 1 Mo at 3.43 Å."}, {"method": "r²SCAN+rVV10, roughly, in the small cell", "above_the_lowest_eV": 0.42, "net_spin_μB": 2, "structure": "One Mg lies 1.87 Å beyond the sheet's outer plane of atoms, in a hollow, with 3 Se at 2.66, 2.70 and 2.72 Å."}], "run_times": ["r²SCAN+rVV10 single point in our DFT code (48 atoms): 16 s on 4 vCPUs (AMD EPYC).", "r²SCAN+rVV10 rough relaxations of the search, up to eight in turn, in our DFT code, 19 runs (49 atoms): 57 to 2,462 s each on 4 vCPUs (AMD EPYC 9755).", "relaxations with a learned potential, and not DFT (49 atoms): 3 s on one shared H100.", "relaxations with the learned potential PET-MAD, and not DFT (49 atoms): 113 s on 16 vCPUs (Intel Xeon).", "r²SCAN+rVV10 single point in our DFT code, 5 runs (108 to 109 atoms): 37 to 149 s each on 16 vCPUs (AMD EPYC, Intel Xeon 6975P-C).", "r²SCAN+rVV10 relaxation in our DFT code, 14 runs (109 atoms): 75 to 623 s each on 16 vCPUs (AMD EPYC 9755, Intel Xeon 6975P-C, Intel Xeon Platinum 8259CL, Intel Xeon Platinum 8488C).", "HSE06 single point in our DFT code (108 atoms): 18 s on one H200.", "HSE06 relaxation in our DFT code, 12 runs (109 atoms): 16 to 30 s each on one H100.", "HSE06 search for a lower electronic state in our DFT code, 4 runs (109 atoms): 41 to 74 s each on one H100.", "r²SCAN+rVV10 search for a lower electronic state in our DFT code, 4 runs (109 atoms): 347 to 824 s each on 16 vCPUs (AMD EPYC 9755, Intel Xeon 6975P-C).", "screened hybrid single point in our DFT code (108 atoms): 23 s on one H200.", "screened hybrid single point with a search for a lower electronic state in our DFT code, 3 runs (109 atoms): 43 to 121 s each on one H100.", "rev-vdW-DF2 single point in our DFT code (108 atoms): 30 s on 16 vCPUs (AMD EPYC).", "rev-vdW-DF2 relaxation with a search for a lower electronic state in our DFT code, 3 runs (109 atoms): 114 to 260 s each on 16 vCPUs (AMD EPYC 9755, Intel Xeon 6975P-C).", "r²SCAN+rVV10 spin–orbit single point in our DFT code (108 atoms): 14 s on one H200.", "r²SCAN+rVV10 spin–orbit single point with a search for a lower electronic state in our DFT code, 3 runs (109 atoms): 21 to 44 s each on one H100."]}